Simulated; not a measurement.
{"formula": "Pd3In", "space_group": "I4/mmm", "property": "surface energy and work function", "of": {"face": "(1 1 4)", "termination": "Pd3In, with Pd3In at 2.31 Å beneath it as cut"}, "method": {"name": "r²SCAN on a slab", "program": "dft", "known_error": "In our r²SCAN tests, work functions were 0.2 eV too low on average and up to 0.7 (37 faces of 16 crystals), and five elements' mean surface energies within 21% of measurement; compounds' are untested."}, "notes": ["The surface stress is rough: in our test on one face of a metal, it went from 0.8 to 1.9 N/m with the mesh and the thickness.", "The cut breaks 21.7 Pd–In (2.80 to 2.89 Å) and 21.7 Pd–Pd (2.79 to 2.89 Å) bonds per nm², for the two new faces together.", "The slab is bare and stoichiometric. A learned potential (PET-OMat) chose its cut and starting positions, from which r²SCAN relaxed it. A reconstruction may have been missed, and no other thickness was tried."], "structure": {"cell": {"a": 4.08, "c": 15.349}, "sites": [["Pd", "4c", 0, 0.5, 0], ["Pd", "4d", 0, 0.5, 0.25], ["Pd", "4e", 0, 0, 0.1261], ["In", "4e", 0, 0, 0.375]], "relaxed_in": "r²SCAN", "starting_structure": "a calculated one from the Materials Project", "slab": {"atoms": 40, "thickness_A": 11.5, "surface_cell": {"a": 5.77, "b": 10.03, "gamma": 73.3}}}, "values": {"surface_energy_J_per_m2": 1.32, "work_function_eV": 4.78, "tensile_surface_stress_averaged_over_directions_N_per_m": 2.0, "outer_atoms_move_out_from_slab_middle_A": {"Pd": -0.05, "In": 0.02}}, "ground_state": {"method": "r²SCAN", "program": "dft", "energy_above_hull_meV_per_atom": 0, "magnetic_order": "none"}, "run_times": {"this_property": ["The learned potential PET-OMat, screening and relaxations of candidate slabs, 3 runs (at most 112 atoms): from 33 s (1 face) to 1.9 min (14 faces) on 16 vCPUs, summing to 3.1 min.", "r²SCAN relaxation in a fixed cell, 5 runs (cell with vacuum, 4 steps): from 34 s (16 atoms, 81 k-points) to 8.1 min (40 atoms, 28 k-points) on 16 vCPUs, summing to 18 min.", "r²SCAN single point, 5 runs: from 44 s (8 atoms, 1,740 k-points) to 3.5 min (48 atoms, 49 k-points, cell with vacuum) on 16 vCPUs (AMD EPYC), summing to 8.7 min.", "r²SCAN single point, 4 runs: from 82 s (16 atoms, 196 k-points, cell with vacuum) to 3.0 min (8 atoms, 1,666 k-points) on 4 vCPUs (Intel Xeon), summing to 8.6 min.", "Together these used 8.5 vCPU-hours.", "These runs were for 5 cuts of its faces together."]}}